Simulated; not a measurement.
{"formula": "ScN", "space_group": "Fm-3m", "property": "relaxed structure and ground state", "method": {"name": "PBE0", "program": "dft", "in_general": "The crystal is relaxed with density functional theory in a plane-wave PAW code, using PBE0, a hybrid functional with a quarter of exact exchange, with spin. DFT starts from a learned potential's guess (PET-MAD or PET-OMat) where that lies near the starting structure, and from the starting structure too where the guess goes far. A few collinear magnetic orders are tried wherever a moment survives, and the relaxation keeps the starting symmetry unless such an order lowers it. All this is at 0 K, for perfectly ordered crystals, without zero-point energy, spin–orbit coupling, a Hubbard U or long-range dispersion forces. Here r²SCAN relaxes each crystal first and searches its magnetic orders. PBE0 then relaxes it again on a coarser k-mesh, and its energy is corrected to the usual mesh by the change that r²SCAN shows between the two. In HSE06, where we tested it, that leaves an error of about 2 meV per atom in an insulator, and up to 20 in a metal. Where both functionals give a crystal no moments and a gap of over 0.15 eV, and r²SCAN shows that the coarser mesh displaces its structure, that is corrected in the same way."}, "values": {"volume_Å3_per_atom": 11.3, "density_g_per_cm3": 4.33, "formation_energy_eV_per_atom": -2.078, "band_gap_eV": 1.55, "least_direct_gap_eV": 2.65, "magnetic_order": "none"}, "structure": {"cell": {"a": 4.488}, "sites": [["Sc", "4a", 0, 0, 0], ["N", "4b", 0.5, 0.5, 0.5]], "relaxed_in": "PBE0", "starting_structure": "a measured one from the Crystallography Open Database", "before_relaxation": {"space_group": "Fm-3m", "cell": {"a": 4.5}, "sites": [["Sc", "4a", 0, 0, 0], ["N", "4b", 0.5, 0.5, 0.5]]}}, "measured": ["Measured at an unlisted temperature: a = 4.500 Å (Schuster and Bauer, Journal of the Less-Common Metals 109, 345, 1985; COD 1539297). The relaxed volume is 0.8% smaller."], "notes_on_the_results": {"notes": ["Relaxed ScN: space group Fm-3m, 2 atoms in the primitive cell, 11.30 Å³ per atom, 4.33 g/cm³", "Neighbours: Sc has 6 N at 2.24 Å and 12 Sc at 3.17 Å [ScN₆ octahedron]. N has 6 Sc at 2.24 Å.", "Formation energy: −2.078 eV per atom, from hcp Sc (space group P6_3/mmc, ferromagnetic in the lowest state that our search found in PBE0, unlike the real metal) and N₂ molecules.", "Magnetism: no moments.", "r²SCAN had relaxed the crystal to 11.38 Å³ per atom.", "Band gap (PBE0): 1.55 eV, indirect, from Γ to X. The least direct gap is 2.65 eV, at X. On this structure r²SCAN's gap is 0.32 eV, and its least direct gap is 1.28 eV."]}, "run_times": {"this_calculation": ["r²SCAN single point, 7 runs (2 atoms): from 2 s (7×7×7 k-mesh, spin-polarised) to 2 s (7×7×7 k-mesh) on 4 vCPUs (AMD EPYC), summing to 14 s.", "r²SCAN relaxation (2 atoms, 9×9×9 k-mesh, 4 steps): 2 s on 4 vCPUs (AMD EPYC).", "PBE0 relaxation (2 atoms, 7×7×7 k-mesh, 5 steps): 6 s on 16 vCPUs (AMD EPYC).", "r²SCAN single point with band energies, 2 runs (2 atoms, 10×10×10 k-mesh): 2 s (bands at 12 k-points) and 3 s (bands at 177 k-points) on 4 vCPUs (AMD EPYC).", "PBE0 single point (2 atoms, 9×9×9 k-mesh): 6 s on 16 vCPUs (Intel Xeon).", "PBE0 single point with band energies (2 atoms, 9×9×9 k-mesh, bands at 1 k-point): 5 s on 16 vCPUs (AMD EPYC).", "Together these used 5.9 vCPU-minutes."]}}